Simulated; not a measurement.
{"formula": "K2ZnSb(SH)S3", "space_group": "P-1", "property": "point defect", "of": {"defect": "N on S's site", "site": ["S", "2i", 0.0062, 0.8049, 0.2948]}, "method": {"name": "r²SCAN supercell at one k-point, searched from several starting structures in PBEsol, corrected for its size, and set against HSE06's band edges", "program": "VASP 6.6.1, with our DFT code for the band edges and the permittivity, and pydefect 0.10.1 for the correction", "known_error": "Twenty-four acceptors' levels were 0.26 eV from measured ones on average, and mostly too deep, and localised holes were up to 0.8 eV too deep; formation energies were 0.5 eV off for Schottky and Frenkel pairs, nearly all in halides, and a like calculation of neutral oxygen vacancies was 0.8 eV off."}, "notes": ["The remaining notes are on the crystal's structure and ground state.", "The gap in r²SCAN is typically 20 to 30% too narrow, by our tests."], "caution": "Some of these results are doubtful; see the notes after them.", "values": {"host_band_gap_eV": 3.69, "stable_charges": null, "transition_levels": null, "formation_energy_with_fermi_level_at_valence_band_top_eV": {"-2": null}, "formation_energy_with_fermi_level_in_mid_gap_eV": null, "growth_for_these_energies": {"chemical_potentials_from_elements_at_0_K_eV": {"N": -1.03, "S": -0.4}, "in_equilibrium_with": ["N₂ gas at 1000 K and 1 bar", "solid ZnS from the Materials Project", "solid KSbS₂ from the Materials Project", "solid K₃SbS₃ from the Materials Project", "solid K₃SbS₄ from the Materials Project"]}, "unpaired_electrons": {"-2": 1}}, "structure": {"cell": {"a": 7.101, "b": 7.383, "c": 8.703, "alpha": 78.2, "beta": 89.04, "gamma": 86.51}, "sites": [["K", "2i", 0.205, 0.154, 0.0563], ["K", "2i", 0.268, 0.8866, 0.5828], ["Zn", "2i", 0.2617, 0.6241, 0.2147], ["Sb", "2i", 0.2523, 0.395, 0.6188], ["H", "2i", 0.4009, 0.6319, 0.9069], ["S", "2i", 0.0062, 0.8049, 0.2948], ["S", "2i", 0.2192, 0.6129, 0.9501], ["S", "2i", 0.3041, 0.3216, 0.3589], ["S", "2i", 0.4956, 0.1804, 0.7573]], "relaxed_in": "r²SCAN", "starting_structure": "a calculated one from the Open Quantum Materials Database"}, "ground_state": {"method": "r²SCAN", "program": "our DFT code", "energy_above_hull_meV_per_atom": 0, "magnetic_order": "none"}, "notes_on_the_results": {"notes": ["Charges from +3 to −3 were calculated, in a supercell of 54 atoms whose images lie 10.6 Å apart. There, at one mean-value k-point, away from Γ, VASP relaxed 26 defect structures with PBEsol, and then, with r²SCAN, the best at each charge that the defect held. A relaxation stops, often at its first step in the second functional, once it is predicted to gain under 4 meV more in the first or 8 meV in the second, and that gain is counted. One that runs out of steps may have up to 50 meV left. The size correction (after Kumagai and Oba) uses a static permittivity of 6.4 to 9.7 by axis. Of three sites it is on the one that is lowest at a charge of −1, by 0.03 and 0.06 eV in PBEsol. Its other charges were started only there, and on another site its levels may differ. Of the four sites that S has, only three were calculated.", "Aligned by the mean electrostatic potential, HSE06's valence-band top lies 0.36 eV below r²SCAN's, and its conduction-band bottom 0.20 eV above r²SCAN's, whose gap is 3.13 eV with the supercell's settings. These values leave out spin–orbit coupling, which narrows the ground state's gap by 0.03 eV. Unless it is said below, a deep level stays put while those edges move, so its depth changes by that edge's shift.", "At a charge of −1, it has 1 Zn at 1.96 Å and 1 Sb at 1.97 Å, where S had 1 Zn at 2.37 Å and 1 Sb at 2.44 Å. At a charge of 0, with one unpaired electron and 57% of the atoms' spin on one N, it has 1 Sb at 1.95 Å and 1 Zn at 1.98 Å, where S had 1 Zn at 2.37 Å and 1 Sb at 2.44 Å, and lies 0.3 Å off the site. At a charge of −3, it has 1 Zn at 1.96 Å and 1 Sb at 1.97 Å, where S had 1 Zn at 2.37 Å and 1 Sb at 2.44 Å. At a charge of +2, with one unpaired electron and 64% of the atoms' spin on one N, it has 1 S at 1.61 Å and 1 Zn at 1.92 Å, where S had 1 Zn at 2.37 Å and 1 Sb at 2.44 Å (of which 1 Sb is now 4.95 Å away), and lies 2.2 Å off the site, and one S atom has moved 0.8 Å away from the defect's site.", "At a charge of +3 it or the atoms near it can rearrange, but the best such structure that was found misses being stable by 0.01 eV where it comes nearest: it has 1 S at 1.54 Å and 1 Zn at 1.94 Å, where S had 1 Zn at 2.37 Å and 1 Sb at 2.44 Å (of which 1 Sb is now 5.00 Å away), and lies 2.4 Å off the site, and 2 S atoms have moved 0.9 Å off their sites.", "By these energies the crystal can't form from H₂ at 1000 K and 1 bar (−0.71 eV for H), so the growth that needs the least of that gas is taken, whether or not it is the best.", "The following capture's numbers are only for information, and aren't settled, since the energy of one of its two charges isn't. At a charge of 0 the defect can capture an electron from the conduction-band bottom, which frees 2.37 eV. The atoms then move, by 3.8 amu^½ Å in mass-weighted distance, and give 0.63 eV to phonons, so the emission peaks at 1.74 eV. Of that relaxation, 0.22 eV is the correction for the cell's size, mostly for the ions' polarisation beyond it. The motion and its forces are only those within the cell. By the forces that set off that motion, the phonons' mean energy is 34 meV, and so the Huang–Rhys factor is 18. That makes the band 0.35 eV wide at half its height in the cold, and 0.45 eV at 300 K. The two states' parabolas cross 1.2 eV up, which is the classical barrier to capture without light. Any error in HSE06's gap passes into these energies.", "At a charge of −3, but for the move of the conduction-band bottom to HSE06's, electrons are bound hardly more deeply than in the perfect crystal, if at all, and may lie on the host. So that charge isn't counted. The charge −2 misses being stable by 0.23 eV. But its hole is taken to move with the valence-band top from r²SCAN to HSE06, which adds 0.36 eV, while those at −1 aren't, in much the same structure. So it may be stable, and its energy and levels aren't settled. Whether a charge more positive than −2 is stable isn't known, since that turns on an energy that this method can't give. Whether a charge more negative than −2 is stable isn't known, since that turns on an energy that this method can't give.", "These numbers aren't settled, and are only for information. The charges that came out stable are +2, 0, −1 and −3. With the Fermi level at the valence-band top, the formation energy came out at 2.46 eV at a charge of +3, 2.46 eV at +2, 3.31 eV at +1, 4.03 eV at 0, 5.35 eV at −1, 8.78 eV at −2 and 11.74 eV at −3. A localised carrier's energy is from an orbital of the distorted cell without it, and moves with its band edge from r²SCAN to HSE06. Counted from the valence-band top, the runs put the level (+2/0) at 0.79 eV, the level (0/−1) at 1.32 eV and the level (−1/−3) at 3.20 eV. In mid-gap the formation energy came out at 3.50 eV.", "At a charge of +2 it has moved so far that it is really an interstitial beside a vacancy. Only the nearest neighbours are listed, so longer bonds may be left out. HSE06 often makes so wide a gap too narrow, by a few tenths of an eV or, in the widest, by over 2 eV, so levels may lie further from one edge or both than is given, and one just inside the true gap may be missed. The edges' error also passes into the formation energies of charged states, and of those with a shallow or localised carrier."]}, "run_times": {"this_property": ["Our DFT code, r²SCAN single point (18 atoms, 24 k-points): 14 s on 4 vCPUs (AMD EPYC).", "Our DFT code, HSE06 single point with band energies (18 atoms, 18 k-points, bands at 5 k-points): 3.5 min on 16 vCPUs (AMD EPYC).", "Our DFT code, r²SCAN single point with band energies (18 atoms, 48 k-points, bands at 4 k-points): 6 s on 16 vCPUs (AMD EPYC).", "Our DFT code, r²SCAN DFPT Γ-point phonons, permittivity and Born charges with their ground state (18 atoms, 24 k-points, further k-points of its own for the field's response): 75 s on 16 vCPUs (AMD EPYC).", "pydefect, finite-size charge corrections, 58 runs: 2 to 4 s each on 4 vCPUs, summing to 2.4 min.", "Its runs, timed or not, include those on the perfect crystal, and any on an element, but not those behind its hull of competing phases."]}}